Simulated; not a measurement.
{"formula": "SrCa8As6", "space_group": "R-3", "property": "point defect", "of": {"defect": "Li on Ca's site", "site": ["Ca", "18f", 0.0006, 0.335, 0.7816]}, "method": {"name": "r²SCAN+rVV10 supercell at one k-point, searched from several starting structures in PBEsol, corrected for its size, and set against HSE06's band edges", "program": "VASP 6.6.1, with our DFT code for the band edges and the permittivity, and pydefect 0.10.1 for the correction", "known_error": "Twenty-four acceptors' levels were 0.26 eV from measured ones on average, and mostly too deep; formation energies were 0.5 eV off for Schottky and Frenkel pairs, nearly all in halides, and a like calculation of neutral oxygen vacancies was 0.8 eV off."}, "notes": ["Charges from +1 to −1 were calculated, in a supercell of 60 atoms whose images lie 12.0 Å apart. There, at one mean-value k-point, away from Γ, VASP relaxed twelve defect structures with PBEsol, and then, with r²SCAN+rVV10, the best at each charge that the defect held. A relaxation stops, often at its first step in the second functional, once it is predicted to gain under 4 meV more in the first or 8 meV in the second, and that gain is counted. One that runs out of steps may have up to 50 meV left. The size correction (after Kumagai and Oba) uses a static permittivity of 12.7 to 16.7 by axis. Of two sites it is on the one that is lowest at a charge of −1, by 0.66 eV in PBEsol. Its other charges were started only there, and on another site its levels may differ.", "Only the nearest neighbours are listed, so longer bonds may be left out.", "The remaining notes are on the crystal's structure and ground state.", "The gap in r²SCAN+rVV10 is typically 20 to 30% too narrow, by our tests."], "values": {"host_band_gap_eV": 2.05, "stable_charges": [0, -1], "transition_levels": [{"charges": "0/-1", "above_valence_band_eV": 0.04, "below_conduction_band_eV": 2.01, "kind": "shallow acceptor"}], "formation_energy_with_fermi_level_at_valence_band_top_eV": {"+1": 2.24, "0": 1.49, "-1": 1.53}, "formation_energy_with_fermi_level_in_mid_gap_eV": 0.51, "growth_for_these_energies": {"favours_the_defect": "most", "chemical_potentials_from_elements_at_0_K_eV": {"Li": -0.95, "Ca": -1.37}, "in_equilibrium_with": ["the phases into which the crystal would decompose, in its place", "solid Ca₃As₂ from our own calculations", "solid Ca₄As₃ from the Materials Project", "solid LiCaAs from the Materials Project"]}}, "structure": {"cell": {"a": 8.282, "c": 21.805}, "sites": [["Sr", "3a", 0, 0, 0], ["Ca", "6c", 0, 0, 0.333], ["Ca", "18f", 0.0006, 0.335, 0.7816], ["As", "18f", 0.0008, 0.3375, 0.9224]], "relaxed_in": "r²SCAN+rVV10", "starting_structure": "a calculated one from the Alexandria database"}, "ground_state": {"method": "r²SCAN+rVV10", "program": "our DFT code", "energy_above_hull_meV_per_atom": 20, "magnetic_order": "none"}, "notes_on_the_results": {"notes": ["Aligned by the mean electrostatic potential, HSE06's valence-band top lies 0.16 eV below r²SCAN+rVV10's, and its conduction-band bottom 0.19 eV above r²SCAN+rVV10's, whose gap is 1.69 eV with the supercell's settings. Unless it is said below, a deep level stays put while those edges move, so its depth changes by that edge's shift.", "The level (0/−1) is shallow: no deeper state of its hole was found by a search that began in PBEsol, and a hydrogen-like model with a calculated band mass of 0.56 free-electron masses binds it by roughly 0.039 eV. No positive state was found to be stable in the gap (though the crossing (+1/−1) lies only 0.35 eV inside the valence band).", "At a charge of −1, it has 3 As at 2.67 to 2.73 Å, where Ca had 4 As at 2.86 to 3.07 Å (of which 1 As is now 3.82 Å away), and lies 0.4 Å off the site.", "At a charge of +1 it or the atoms near it can rearrange, but the best such structure that was found misses being stable by 0.74 eV where it comes nearest: it has 4 As at 2.50 to 3.05 Å and 1 Ca at 2.95 Å, where Ca had 4 As at 2.86 to 3.07 Å, and lies 0.7 Å off the site, and one As atom has moved 1.3 Å towards the defect's site, and two As have formed a bond of 2.71 Å.", "These energies put the crystal 20 meV per atom above its competing phases of other formulas, which is within the functional's error, so it is taken as level with them, which narrows the chemical potentials' range or fixes them.", "With the Fermi level less than 0.51 eV below the conduction-band bottom its energy is below zero, so it would form until it had pushed the Fermi level back."]}, "run_times": {"this_property": ["Our DFT code, r²SCAN single point, 2 runs (15 atoms): 11 s (3×3×3 k-mesh) and 18 s (98 k-points) on 4 vCPUs (AMD EPYC).", "Our DFT code, r²SCAN single point with band energies, 2 runs (15 atoms, 3×3×3 k-mesh): 10 s (bands at 31 k-points) and 11 s (bands at 44 k-points) on 16 vCPUs (AMD EPYC).", "Our DFT code, r²SCAN single point with band energies (15 atoms, 3×3×3 k-mesh, bands at 7 k-points): 15 s on 4 vCPUs (AMD EPYC).", "Our DFT code, HSE06 single point with band energies (15 atoms, 3×3×3 k-mesh, bands at 4 k-points): 1.8 min on 16 vCPUs (AMD EPYC).", "Our DFT code, r²SCAN single point with band energies (15 atoms, 4×4×4 k-mesh, bands at 4 k-points): 9 s on 4 vCPUs (AMD EPYC).", "Our DFT code, r²SCAN DFPT Γ-point phonons, permittivity and Born charges with their ground state (15 atoms, 50 k-points, further k-points of its own for the field's response): 70 s on 16 vCPUs (Intel Xeon).", "pydefect, finite-size charge corrections, 11 runs: 2 to 4 s each on 4 vCPUs, summing to 29 s.", "Its runs, timed or not, include those on the perfect crystal, and any on an element, but not those behind its hull of competing phases."]}}